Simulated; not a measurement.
{"material": "Pnma TiSi(210) on P4/nmm Ta₂Se(001)", "family": "joints between two conductors", "design": {"substrate": "Ta2Se", "film": "TiSi", "fit": 1}, "method": "One abrupt interface between two stoichiometric slabs in vacuum, at 0 K, with the film strained to the substrate. Indices are on the axes of each space group's standard setting. Each crystal was relaxed beforehand in r²SCAN+rVV10 in VASP. The learned potential PET-MAD ranked its faces and endings, and with D3 chose the arrangement, and but for magnetic metals and some other magnets set the film's thinning and inner displacements and each slab's far face, which DFT holds as they are. r²SCAN+rVV10 in our DFT code (PAW, 480 eV, dipole correction) relaxed up to 6 Å on each side of the interface, and the same atoms of each slab alone, for up to three pairs of endings. The values are those of the pair with the highest work of separation less the cost of its two cuts, which is the potential's less what the bare slabs gain in DFT.", "check_against_measurements": {"summary": "The works were compared with published values for 30 pairs. The 6 pairs of solid elements, whose values rest on estimated surface energies, were 0.27 J/m² off (root mean square), but the 24 of a metal on a carbide, nitride or boride, mostly measured as liquid drops and then raised by 28% (the median by which the solid metals' calculated surface energies exceed their liquids' measured surface tensions), were 1.3 J/m² too high on average, and their differences hardly beat predicting none (1.15 against 1.26 J/m²). The work functions of 41 faces, nearly all of elements, were 0.31 eV off, and 0.11 eV too low on average. Works between other compounds, and the distance, are unchecked. About a fifth of the library was added after this comparison: most of its magnets, ordered alloys and semimetals, every crystal of over 24 atoms, and those with Pr, Nd or a noble gas.", "properties": {"work of separation": {"bar": "missed, with an error in a change of 1.18 J/m², against a bar of 0.45 and 1.44 for predicting no change", "least_change_taken_as_resolved": "1.45 J/m²"}, "contact potential": {"bar": "missed, with an error in a change of 0.41 eV, against a bar of 0.30 and 0.82 for predicting no change", "least_change_taken_as_resolved": "0.45 eV"}}}, "warnings": ["Nothing tests how far the two crystals would react in time, or whether this interface could be grown. Other faces, endings or oxygen contents can give very different values."], "substrate": {"formula": "Ta2Se", "space_group": "P4/nmm", "lattice_lengths_A": [3.366, 3.366, 9.98], "face": "(001)", "cells_in_the_ending": 1, "outer_planes_before_relaxing": "Se, Ta at 1.2 Å, Ta at 2.8 Å", "on_the_relaxed_bare_face": "each element's outermost atom lies at a depth of 0.0 Å for Se and 1.2 Å for Ta", "bare_work_function_eV": 3.73}, "film": {"formula": "TiSi", "space_group": "Pnma", "lattice_lengths_A": [6.5, 3.627, 4.988], "face": "(210)", "cells_in_the_ending": 1, "outer_planes_before_relaxing": "Ti₂Si₂, Ti₂Si₂ at 0.7 Å, Ti₂Si₂ at 2.5 Å", "on_the_relaxed_bare_face": "each element's outermost atom lies at a depth of 0.0 Å for Si and 0.4 Å for Ti", "note": "The lattice lengths are the unstrained crystal's, and the bare levels the strained film's.", "bare_work_function_eV": 4.44}, "fit": "1 cell of TiSi(210) on 4 of Ta₂Se(001), with [001] along [110], in 45.3 Å² and 88 atoms; the film is strained by −2.2% and −4.6% in the plane and +1.5% along its normal", "values": {"work_of_separation_J_per_m2": 0.71, "shortest_distance_across_A": 2.79, "contact_potential_eV": 0.71}, "standard_errors": {}, "definitions": {"work_of_separation_J_per_m2": "The energy to part the interface into two relaxed slabs, with the film still strained.", "shortest_distance_across_A": "The shortest distance between an atom of the substrate and one of the film.", "contact_potential_eV": "The film's work function less the substrate's, on the bare faces that join."}, "search": ["the learned potential PET-MAD, with D3's dispersion, relaxed 32 placings, and has a work of separation of 1.10 J/m² for this one", "Ta₂Se ends, before relaxing and in one cell of its face, in Se, Ta at 1.2 Å, Ta at 2.8 Å", "TiSi ends, before relaxing and in one cell of its face, in Ti₂Si₂, Ti₂Si₂ at 0.7 Å, Ti₂Si₂ at 2.5 Å"], "other_endings": [], "bonding": "shortest distance across 2.79 Å (Ti–Se, the film's atom first); contacts within 1.17 times their covalent radii and 0.7 Å of both atoms' shortest: Ti–Se 4.4 per nm² at 2.79 Å", "structure": {"cell_A": [[3.366, 3.366, 0.0], [-6.733, 6.733, 0.0], [0.0, 0.0, 44.8]], "symbols": "Se Ta Ta Ta Ta Se Se Ta Ta Ta Ta Se Se Ta Ta Ta Ta Se Se Ta Ta Ta Ta Se Se Ta Ta Ta Ta Se Se Ta Ta Ta Ta Se Se Ta Ta Ta Ta Se Se Ta Ta Ta Ta Se Si Si Ti Ti Ti Ti Si Si Si Si Ti Ti Ti Ti Si Si Si Si Ti Ti Ti Ti Si Si Si Si Ti Ti Ti Ti Si Si Si Si Ti Ti Ti Ti Si Si", "substrate_atoms": 48, "positions_from_the_learned_potential_A": [[-3.37, 5.05, 7.22], [-1.69, 3.36, 8.43], [-3.37, 5.05, 10.03], [-1.68, 3.37, 11.55], [-3.37, 5.05, 13.18], [-1.68, 3.37, 14.39], [-3.37, 5.05, 17.17], [-1.68, 3.37, 18.38], [-3.37, 5.05, 20.01], [-1.67, 3.37, 21.52], [-3.37, 5.05, 23.16], [-1.65, 3.39, 24.38], [-3.37, 8.42, 7.22], [-1.69, 6.73, 8.43], [-3.37, 8.42, 10.03], [-1.68, 6.73, 11.55], [-3.37, 8.42, 13.18], [-1.68, 6.73, 14.39], [-3.37, 8.42, 17.17], [-1.68, 6.73, 18.38], [-3.37, 8.42, 20.01], [-1.69, 6.73, 21.52], [-3.39, 8.4, 23.14], [-1.69, 6.73, 24.38], [-0.0, 1.69, 7.22], [-5.05, 6.73, 8.43], [0.0, 1.68, 10.03], [-5.05, 6.73, 11.55], [0.0, 1.68, 13.18], [-5.05, 6.73, 14.39], [0.0, 1.68, 17.17], [-5.05, 6.73, 18.38], [0.0, 1.68, 20.01], [-5.06, 6.72, 21.52], [0.0, 1.69, 23.16], [-5.07, 6.71, 24.38], [-0.0, 5.05, 7.22], [1.68, 3.36, 8.43], [0.0, 5.05, 10.03], [1.68, 3.37, 11.55], [-0.0, 5.05, 13.18], [1.68, 3.37, 14.39], [-0.0, 5.05, 17.17], [1.68, 3.37, 18.38], [-0.0, 5.05, 20.01], [1.68, 3.37, 21.52], [0.02, 5.08, 23.14], [1.69, 3.38, 24.38], [0.02, 2.36, 37.58], [-4.03, 5.05, 37.58], [-5.83, 6.69, 37.12], [-1.63, 4.17, 37.12], [1.38, 4.49, 36.61], [-2.79, 7.06, 36.61], [-4.56, 8.85, 36.74], [-0.42, 6.26, 36.74], [-4.84, 7.29, 34.91], [-2.22, 3.17, 34.91], [-4.0, 4.92, 34.85], [0.15, 2.33, 34.85], [-3.54, 9.43, 34.27], [-1.0, 5.24, 34.27], [-2.67, 7.08, 34.1], [1.35, 4.37, 34.1], [-3.03, 5.43, 32.49], [-0.36, 1.37, 32.49], [-2.18, 3.07, 32.36], [-4.74, 7.24, 32.36], [-1.71, 7.58, 31.81], [0.86, 3.41, 31.81], [-0.86, 5.23, 31.69], [-3.53, 9.29, 31.69], [-1.2, 3.58, 30.06], [-5.24, 6.27, 30.06], [-0.34, 1.22, 29.91], [-2.89, 5.41, 29.91], [0.12, 5.74, 29.38], [-4.04, 8.32, 29.37], [0.96, 3.37, 29.23], [-1.67, 7.48, 29.23], [0.66, 1.77, 27.46], [-3.44, 4.41, 27.46], [-5.21, 6.17, 27.53], [-1.1, 3.55, 27.53], [1.96, 3.91, 26.99], [-2.21, 6.48, 26.99], [-3.86, 8.28, 26.77], [0.15, 5.56, 26.77]], "relaxed_positions_A": [[-3.37, 5.05, 7.22], [-1.69, 3.36, 8.43], [-3.37, 5.05, 10.03], [-1.68, 3.37, 11.55], [-3.37, 5.05, 13.18], [-1.68, 3.37, 14.39], [-3.37, 5.05, 17.17], [-1.68, 3.37, 18.38], [-3.37, 5.05, 20.01], [-1.69, 3.38, 21.51], [-3.39, 5.07, 23.16], [-1.68, 3.41, 24.35], [-3.37, 8.42, 7.22], [-1.69, 6.73, 8.43], [-3.37, 8.42, 10.03], [-1.68, 6.73, 11.55], [-3.37, 8.42, 13.18], [-1.68, 6.73, 14.39], [-3.37, 8.42, 17.17], [-1.68, 6.73, 18.38], [-3.37, 8.42, 20.01], [-1.69, 6.74, 21.52], [-3.41, 8.42, 23.14], [-1.72, 6.75, 24.38], [-0.0, 1.69, 7.22], [-5.05, 6.73, 8.43], [0.0, 1.68, 10.03], [-5.05, 6.73, 11.55], [0.0, 1.68, 13.18], [-5.05, 6.73, 14.39], [0.0, 1.68, 17.17], [-5.05, 6.73, 18.38], [0.0, 1.68, 20.01], [-5.06, 6.74, 21.51], [-0.02, 1.71, 23.16], [-5.09, 6.73, 24.35], [-0.0, 5.05, 7.22], [1.68, 3.36, 8.43], [0.0, 5.05, 10.03], [1.68, 3.37, 11.55], [0.0, 5.05, 13.18], [1.68, 3.37, 14.39], [0.0, 5.05, 17.17], [1.68, 3.37, 18.38], [0.0, 5.05, 20.01], [1.68, 3.38, 21.52], [-0.01, 5.1, 23.14], [1.67, 3.4, 24.38], [0.06, 2.31, 37.72], [-3.98, 5.0, 37.72], [-5.79, 6.65, 37.26], [-1.58, 4.12, 37.26], [1.42, 4.44, 36.76], [-2.75, 7.01, 36.76], [-4.51, 8.8, 36.88], [-0.37, 6.21, 36.88], [-4.79, 7.24, 35.06], [-2.18, 3.13, 35.06], [-3.96, 4.87, 34.99], [0.19, 2.29, 34.99], [-3.5, 9.38, 34.41], [-0.96, 5.2, 34.41], [-2.63, 7.04, 34.24], [1.39, 4.33, 34.24], [-2.99, 5.38, 32.64], [-0.31, 1.32, 32.64], [-2.13, 3.03, 32.5], [-4.7, 7.19, 32.5], [-1.67, 7.53, 31.95], [0.9, 3.37, 31.95], [-0.81, 5.19, 31.81], [-3.49, 9.24, 31.82], [-1.14, 3.51, 30.21], [-5.18, 6.21, 30.21], [-0.28, 1.16, 30.03], [-2.83, 5.35, 30.03], [0.18, 5.68, 29.49], [-3.98, 8.25, 29.49], [1.02, 3.31, 29.35], [-1.61, 7.41, 29.35], [0.74, 1.71, 27.56], [-3.38, 4.33, 27.56], [-5.15, 6.09, 27.68], [-1.03, 3.48, 27.68], [2.03, 3.86, 27.11], [-2.16, 6.4, 27.11], [-3.8, 8.22, 26.83], [0.21, 5.5, 26.83]], "largest_force_eV_per_A": 0.025}, "run_times": ["structure search with the learned potential PET-MAD and D3 (88 atoms): 118 s on 16 vCPUs (AMD EPYC).", "r²SCAN+rVV10 relaxation of a slab in our DFT code, 3 runs (40 to 88 atoms): 60 to 228 s each on 16 vCPUs (AMD EPYC, Intel Xeon).", "r²SCAN+rVV10 single point of a slab in our DFT code, 3 runs (40 to 88 atoms): 44 to 413 s each on 16 vCPUs (AMD EPYC, Intel Xeon)."]}